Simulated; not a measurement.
{"formula": "NaICl2", "space_group": "R-3m", "property": "effective masses", "method": {"name": "r²SCAN+rVV10 without spin–orbit coupling or phonons, as the bare bands' conductivity masses, averaged over each edge's carriers at 300 K", "program": "The DFT code and BoltzTraP2 26.3.1", "known_error": "In our tests against HSE06 with spin–orbit coupling, r²SCAN's mean masses were 8% off for the electrons of 12 semiconductors and 13% off for the holes of nine, which were mostly too light."}, "notes": ["A carrier's mass is the harmonic mean over directions.", "The distance to the next band is the least at one k-point, among the states within 0.1 eV of the edge.", "Spin–orbit coupling on its heavy atoms can change the masses markedly.", "Spin–orbit coupling splits a degenerate valence top, and can make the holes' density-of-states mass lighter.", "Coordinates of k are in the reciprocal axes of the conventional cell.", "The remaining notes are on the crystal's structure and ground state.", "The gap of a halide in r²SCAN+rVV10 is typically 25 to 35% too narrow, by our tests.", "With spin–orbit coupling a gap in r²SCAN+rVV10 is usually too narrow, so it needn't be nearer the real one than the gap without."], "values": {"electron_mass_mₑ": 0.61, "electron_masses_by_direction_mₑ": {"in the ab plane": 1.6, "along c": 0.27}, "electron_density_of_states_mass_mₑ": 0.84, "effective_density_of_conduction_states_at_300_K_per_cm3": 1.9e+19, "conduction_bottom_at": "zone-boundary point k = (0, 0, 1.5)", "distance_to_the_next_conduction_band_eV": 3.24, "hole_mass_mₑ": 2.0, "hole_masses_by_direction_mₑ": {"in the ab plane": 1.5, "along c": 5.2}, "hole_density_of_states_mass_mₑ": 3.5, "effective_density_of_valence_states_at_300_K_per_cm3": 1.6e+20, "valence_top_at": "Γ", "distance_to_the_next_valence_band_eV": 0.0}, "structure": {"cell": {"a": 4.27, "c": 23.417}, "sites": [["Na", "3a", 0, 0, 0], ["I", "3b", 0, 0, 0.5], ["Cl", "6c", 0, 0, 0.3902]], "relaxed_in": "r²SCAN+rVV10", "starting_structure": "a calculated one from the Alexandria database"}, "ground_state": {"method": "r²SCAN+rVV10", "program": "dft", "energy_above_hull_meV_per_atom": 40, "magnetic_order": "none"}, "notes_on_the_results": {"notes": ["Two bands meet at the valence top, to within 5 meV."]}, "run_times": {"this_property": ["r²SCAN+rVV10 single point with band energies, 6 runs (4 atoms, 81 k-points): from 4 s (bands at 95 k-points) to 11 s (bands at 183 k-points) on 4 vCPUs, summing to 47 s.", "BoltzTraP2, band interpolation and Boltzmann transport (4 atoms, 3 bands, 531 irreducible k-points): 29 s on 4 vCPUs (Intel Xeon).", "Together these used 5.1 vCPU-minutes."]}}